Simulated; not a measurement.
{"subject": "Diffusion of one Nb adatom at an A step (with a square microfacet) of Ir(111)", "series": ["Adatoms at an A step (with a square microfacet) of Ir(111), in which the adatom changes", "Nb adatoms at an A step (with a square microfacet) of metals' close-packed faces, in which the substrate's metal changes"], "substrate": "The cell has Ir₈₀ and one adatom, in 10.84 × 11.18 Å at 90°, and is 24.3 Å high. It was cut from the fcc crystal (a = 3.834 Å in r²SCAN+rVV10), with close-packed rows along x, and its lowest 40 atoms are held. The slab is the vicinal (3 2 2) face, whose straight steps have no kinks and lie only four or five rows apart. The clean slab was relaxed in each semilocal method, also from one random shake, which found nothing lower by over 0.02 eV. No other reconstruction was tried, whatever the real face does.", "method": {"r²SCAN+rVV10": "Plane-wave PAW in the DFT code, with a cutoff of 570 eV (the middle of a smooth one), 3 × 3 k-points centred on Γ, Gaussian smearing of 0.15 eV extrapolated to zero, and a dipole correction. Sites and saddles were run without spin, unless a test of each found a lower magnetic state. Each site and saddle is converged to 0.03 eV/Å on DFT's own forces, and each saddle's DFT curvature along its path is negative or nearly zero, unless a doubt says otherwise. Forces had an SCF tolerance of 1e-6 eV an atom, which is looser than the default. Each energy had the default, and the program's search for lower electronic states.", "PBEsol": "Converged in the same way at its own lattice constant (-0.1%), with a cutoff of 420 eV. Its points began at r²SCAN+rVV10's, and it had no search of its own for other sites or paths.", "RPBE": "Converged in the same way at its own lattice constant (+1.4%), with a cutoff of 420 eV. Its points began at r²SCAN+rVV10's, and it had no search of its own for other sites or paths.", "search": "The learned potential PET-MAD-S v1.6.0 and then PET-OMAD-S v1.0.0, corrected to this case's 39 r²SCAN+rVV10 points, proposed the structures. From 18 unlike places it found 7 sites and traced 5 paths between sites, and 3 exchanges with one surface atom, of which DFT followed the lowest if it came within about 0.6 eV of the hops. Every energy here is DFT's, but which sites a saddle joins, and the stability of each point in other directions, rest on that corrected potential.", "left_out": "The energies have no zero-point or thermal part, and no spin–orbit coupling. The cell is neutral, and the surface has no defects but those named."}, "known_errors": ["Against 5 measured barriers along steps, r²SCAN+rVV10's median error is 35% (0.27 eV), and against 10 measured Ehrlich–Schwoebel barriers it is 0.15 eV (120% of their mean size), with 0.68 eV the worst. PBEsol's are 39% and 136%, and RPBE's 30% and 98%. Always guessing the median measured value would err by 18% and 0.05 eV (44%), so both miss our marks. It was noticed afterwards that one measured descent probably counts from a trap at the step's brink. Counted so, r²SCAN+rVV10's median error falls to 0.10 eV (85%), which still misses. Real steps have kinks, at which descent can be easier. On flat faces, mostly of metals, r²SCAN+rVV10's barriers have a median error of 26% against 87 measurements, which misses our mark of 20%.", "Against 26 measured adsorption energies of metal atoms, nearly all on metals, r²SCAN+rVV10's median error is 26% (0.53 eV; always guessing the measured median gives 15%), and it binds too strongly in 21. That misses our mark of 10%.", "A harder search from other starts, begun on another potential, was made for 7 random cases of this sort (1 slower one had not ended, and may do worse). It changed none of 27 barriers by over 0.03 eV, and 1 more had a value in only one of the searches. Rearranged structures are only met by chance, and it met one over 0.1 eV below the usual search's lowest in none of those cases.", "In 4 random cases at steps, one more layer with a finer k-mesh and more vacuum changed barriers by a mean of 0.02 eV (4% of their mean size) and at most 0.05 eV, and adsorption energies by a mean of 0.01 eV (1% or less of their mean size) and at most 0.01 eV. It changed one case's Ehrlich–Schwoebel barriers by more, from +0.09 to -0.06 eV by a hop, and from -0.07 to -0.16 by exchange. Wider terraces weren't tried. "], "meanings": "An adsorption energy is from the clean slab and the free atom, and is negative where the atom binds. The terrace's hop runs along the step, between the first and second rows behind the edge's own. A barrier for descending counts from the lowest site at the brink, or from the terrace's if the brink has none. An Ehrlich–Schwoebel barrier is the descent's saddle less that of the terrace's hop. In an exchange the adatom takes the place of an atom of the edge, and pushes it out to the step's foot. Exchange on the terrace and along the foot isn't covered, though on some (100) faces it is the terrace's easier move.", "energies_eV": {"barrier for hopping on the terrace": {"r²SCAN+rVV10": 0.511, "PBEsol": 0.52, "RPBE": 0.489}, "barrier for hopping along the step's foot": {"r²SCAN+rVV10": 0.95, "PBEsol": 0.959, "RPBE": 0.916}, "barrier for descending by a hop": {"r²SCAN+rVV10": 1.092, "PBEsol": 1.125, "RPBE": 1.018}, "Ehrlich–Schwoebel barrier, by a hop": {"r²SCAN+rVV10": 0.643, "PBEsol": 0.604, "RPBE": 0.552}, "barrier for descending by exchange": {"r²SCAN+rVV10": 0.647, "PBEsol": 0.714, "RPBE": 0.607}, "Ehrlich–Schwoebel barrier, by exchange": {"r²SCAN+rVV10": 0.199, "PBEsol": 0.194, "RPBE": 0.141}, "energy at the step's foot, from the terrace": {"r²SCAN+rVV10": -1.529, "PBEsol": -1.517, "RPBE": -1.288}, "adsorption energy at the step's foot": {"r²SCAN+rVV10": -8.705, "PBEsol": -9.368, "RPBE": -7.955}}, "agreement_between_methods": ["The barrier for hopping along the step's foot spans 0.043 eV among these 3 methods, or 5% of their mean size.", "The adsorption energy at the step's foot spans 1.413 eV among these 3 methods, or 16% of their mean size.", "Of descent by a hop and descent by exchange, descent by exchange is lower in r²SCAN+rVV10, PBEsol and RPBE.", "They agree on the sign of each energy that more than one of them gives."], "rates_per_second": {"about": "At 25, 100, 250 and 400 °C, for crossing one copy of that saddle from the site that its barrier counts from, by transition-state theory with no tunnelling or recrossing. Every method takes r²SCAN+rVV10's prefactors, which treat the adatom alone, on a held slab, as a quantum harmonic oscillator. The prefactors haven't been checked against measurements, and an error of 0.1 eV in a barrier changes a rate 49-fold at 25 °C and 5.6-fold at 400 °C.", "hopping on the terrace": {"prefactor": "3.3e12, 3.2e12, 3.2e12, 3.2e12 (from vibrations of 3.9, 3.9 and 8.3 THz at the site, and 4.9 and 8.1 THz across the saddle)", "r²SCAN+rVV10": "7.5e3, 4.1e5, 3.9e7, 4.8e8", "PBEsol": "5.3e3, 3.1e5, 3.2e7, 4.1e8", "RPBE": "1.8e4, 8.1e5, 6.3e7, 7.0e8", "fastest_over_slowest": "3.3, 2.6, 2, 1.7"}, "hopping along the step's foot": {"prefactor": "4.4e12, 4.3e12, 4.3e12, 4.3e12 (from vibrations of 4.0, 4.1 and 7.2 THz at the site, and 3.6 and 7.5 THz across the saddle)", "r²SCAN+rVV10": "3.8e-4, 6.4e-1, 3.0e3, 3.3e5", "PBEsol": "2.7e-4, 4.8e-1, 2.5e3, 2.8e5", "RPBE": "1.4e-3, 1.8e0, 6.5e3, 6.0e5", "fastest_over_slowest": "5.3, 3.8, 2.6, 2.1"}, "descending by a hop": {"prefactor": "2.9e12, 2.8e12, 2.8e12, 2.8e12 (from vibrations of 3.6, 3.9 and 8.2 THz at the site, and 5.1 and 8.0 THz across the saddle)", "r²SCAN+rVV10": "9.9e-7, 5.1e-3, 8.6e1, 1.9e4", "PBEsol": "2.7e-7, 1.8e-3, 4.1e1, 1.1e4", "RPBE": "1.8e-5, 5.1e-2, 4.4e2, 6.8e4", "fastest_over_slowest": "64, 28, 11, 6.3"}, "descending by exchange": {"prefactor": "3.3e12, 3.2e12, 3.2e12, 3.2e12 (assumed to be that for hopping on the terrace, so these rates may be tenfold off or more)", "r²SCAN+rVV10": "3.8e1, 5.9e3, 1.9e6, 4.6e7", "PBEsol": "2.8e0, 7.4e2, 4.3e5, 1.5e7", "RPBE": "1.8e2, 2.1e4, 4.6e6, 9.2e7", "fastest_over_slowest": "64, 28, 11, 6.3"}}, "sites_and_saddles_in_r²SCAN+rVV10": {"terrace site": {"nearest_neighbours_A": "1 Ir at 2.39, 2 Ir at 2.40", "distance_beyond_the_edge's_row_A": -3.0, "height_over_the_edge's_row_A": 1.86, "most_displaced_atom_of_the_slab": "Ir, by 0.16 Å", "adatom's_Bader_charge_e": 1.2, "adatom's_Hirshfeld_moment_muB": 0.0, "change_in_the_work_function_eV": -1.02, "atoms_around_the_adatom_A": "Nb 0.00 0.00 0.00; Ir 0.00 1.30 -2.01; Ir 1.45 -1.15 -1.52; Ir -1.45 -1.15 -1.52; Ir 0.00 -3.35 -1.22; Ir -2.73 1.19 -2.07; Ir 2.73 1.19 -2.07; Ir 0.00 -0.78 -3.92"}, "saddle on the terrace": {"energy_over_the_terrace_site_eV": 0.511, "nearest_neighbours_A": "1 Ir at 2.32, 1 Ir at 2.33, 1 Ir at 2.79", "distance_beyond_the_edge's_row_A": -3.45, "height_over_the_edge's_row_A": 1.88, "most_displaced_atom_of_the_slab": "Ir, by 0.19 Å", "adatom's_Bader_charge_e": 1.19, "adatom's_Hirshfeld_moment_muB": 0.0, "change_in_the_work_function_eV": -1.0, "adatom's_rough_share_of_the_motion_along_the_path": 0.89, "atoms_around_the_adatom_A": "Nb 0.00 0.00 0.00; Ir 0.67 -1.67 -1.47; Ir -0.83 0.89 -1.98; Ir 1.92 0.75 -1.87; Ir -2.13 -1.53 -1.47; Ir 3.33 -1.56 -1.55; Ir 0.58 3.09 -2.48; Ir -0.78 -3.80 -1.16; Ir -0.78 -1.22 -3.85; Ir -3.52 0.75 -2.02"}, "site at the brink": {"energy_over_the_terrace_site_eV": 0.063, "nearest_neighbours_A": "2 Ir at 2.39, 1 Ir at 2.42", "distance_beyond_the_edge's_row_A": -0.62, "height_over_the_edge's_row_A": 1.83, "most_displaced_atom_of_the_slab": "Ir, by 0.14 Å", "adatom's_Bader_charge_e": 1.13, "adatom's_Hirshfeld_moment_muB": 0.0, "change_in_the_work_function_eV": -1.03, "atoms_around_the_adatom_A": "Nb 0.00 0.00 0.00; Ir -1.44 -1.05 -1.59; Ir 1.44 -1.05 -1.59; Ir 0.00 1.36 -2.01; Ir -2.72 1.24 -2.06; Ir 2.72 1.24 -2.06; Ir 0.00 -0.79 -3.89"}, "saddle of the descent by a hop": {"energy_over_the_terrace_site_eV": 1.155, "nearest_neighbours_A": "2 Ir at 2.28", "distance_beyond_the_edge's_row_A": 0.86, "height_over_the_edge's_row_A": 1.66, "most_displaced_atom_of_the_slab": "Ir, by 0.14 Å", "adatom's_Bader_charge_e": 1.07, "adatom's_Hirshfeld_moment_muB": 0.0, "change_in_the_work_function_eV": -1.2, "adatom's_rough_share_of_the_motion_along_the_path": 0.95, "atoms_around_the_adatom_A": "Nb 0.00 0.00 0.00; Ir 1.45 0.46 -1.70; Ir -1.45 0.46 -1.70; Ir 0.00 2.71 -2.17; Ir 1.36 -1.59 -3.45; Ir -1.36 -1.59 -3.45; Ir 0.00 0.69 -4.03"}, "saddle of the descent by exchange": {"energy_over_the_terrace_site_eV": 0.71, "nearest_neighbours_A": "1 Ir at 2.33, 1 Ir at 2.44, 1 Ir at 2.59, 1 Ir at 2.77", "distance_beyond_the_edge's_row_A": -0.57, "height_over_the_edge's_row_A": 1.4, "most_displaced_atom_of_the_slab": "Ir, by 1.22 Å, with its neighbours 1 Nb at 2.33, 2 Ir at 2.46 Å", "adatom's_Bader_charge_e": 1.26, "adatom's_Hirshfeld_moment_muB": 0.0, "change_in_the_work_function_eV": -0.8, "adatom's_rough_share_of_the_motion_along_the_path": 0.32, "atoms_around_the_adatom_A": "Nb 0.00 0.00 0.00; Ir -1.04 -1.84 -0.97; Ir 0.92 1.50 -1.69; Ir 2.15 -0.84 -1.19; Ir -1.77 1.41 -1.59; Ir -3.27 -0.82 -1.19; Ir 0.92 -0.63 -3.48; Ir -1.77 -0.64 -3.42"}, "site at the step's foot": {"energy_over_the_terrace_site_eV": -1.529, "nearest_neighbours_A": "2 Ir at 2.49, 1 Ir at 2.60, 1 Ir at 2.61, 1 Ir at 2.74", "distance_beyond_the_edge's_row_A": 2.27, "height_over_the_edge's_row_A": 0.02, "most_displaced_atom_of_the_slab": "Ir, by 0.10 Å", "adatom's_Bader_charge_e": 1.36, "adatom's_Hirshfeld_moment_muB": 0.0, "change_in_the_work_function_eV": -0.54, "atoms_around_the_adatom_A": "Nb 0.00 0.00 0.00; Ir -1.40 0.10 -2.06; Ir 1.40 0.10 -2.06; Ir -1.36 2.18 -0.44; Ir 1.36 2.18 -0.44; Ir 0.00 -2.16 -1.69; Ir 0.00 2.42 -2.70; Ir -2.73 -2.17 -1.78; Ir 2.73 -2.17 -1.78"}, "saddle along the step's foot": {"energy_over_the_terrace_site_eV": -0.579, "nearest_neighbours_A": "1 Ir at 2.35, 1 Ir at 2.49, 1 Ir at 2.75, 1 Ir at 2.80", "distance_beyond_the_edge's_row_A": 2.82, "height_over_the_edge's_row_A": -0.18, "most_displaced_atom_of_the_slab": "Ir, by 0.18 Å", "adatom's_Bader_charge_e": 1.33, "adatom's_Hirshfeld_moment_muB": 0.0, "change_in_the_work_function_eV": -0.52, "adatom's_rough_share_of_the_motion_along_the_path": 0.93, "atoms_around_the_adatom_A": "Nb 0.00 0.00 0.00; Ir 0.40 0.79 -2.17; Ir -1.04 -1.60 -1.59; Ir 0.37 2.70 -0.36; Ir 1.73 -1.55 -1.57; Ir -2.34 0.69 -1.97; Ir -2.32 2.78 -0.35; Ir 3.12 0.70 -2.04; Ir -0.99 3.01 -2.60; Ir 0.37 -3.91 -1.22; Ir 3.09 2.79 -0.37; Ir 0.39 -1.26 -3.98"}}, "clean_surface": {"work_function_eV": {"r²SCAN+rVV10": 5.49, "PBEsol": 5.48, "RPBE": 5.22}}, "free_atom": {"moment_muB": {"r²SCAN+rVV10": 5.0, "PBEsol": 5.0, "RPBE": 5.0}, "has_fractional_occupations_in": ["PBEsol"]}, "run_times": ["r²SCAN+rVV10 relaxation of a bulk metal in the DFT code (1 atoms): 12 s on 8 vCPUs (AMD EPYC).", "r²SCAN+rVV10 relaxation of a clean slab (80 atoms): 1,100 s on 16 vCPUs (AMD EPYC).", "search for sites and paths on the learned potential PET-MAD-S v1.6.0 (81 atoms): 1,079 s on 8 vCPUs (Intel Xeon).", "r²SCAN+rVV10 single points that steer the search in the DFT code, 6 runs (81 atoms): 17 to 34 s each on one H100.", "search for sites and paths on the learned potential PET-OMAD-S v1.0.0, corrected to the DFT points so far, 3 runs (81 atoms): 181 to 287 s each on 8 vCPUs (AMD EPYC, Intel Xeon).", "r²SCAN+rVV10 points that settle a minimum, and its search for lower states, in the DFT code, 4 runs (81 atoms): 60 to 88 s each on one H100.", "r²SCAN+rVV10 points that settle a saddle, and its search for lower states, in the DFT code, 4 runs (81 atoms): 66 to 130 s each on one H100.", "r²SCAN+rVV10 single point of a clean slab, with the search for lower states, in the DFT code (80 atoms): 826 s on 16 vCPUs (AMD EPYC).", "r²SCAN+rVV10 states of a free atom in the DFT code (1 atoms): 95 s on 8 vCPUs (AMD EPYC).", "r²SCAN+rVV10 single points for the adatom's vibrations in the DFT code, 6 runs (81 atoms): 30 to 50 s each on one H100.", "PBEsol relaxation of a bulk metal in the DFT code (1 atoms): 8 s on 8 vCPUs (AMD EPYC).", "PBEsol relaxation of a clean slab, 2 runs (80 atoms): 39 to 290 s each on 16 vCPUs (AMD EPYC).", "PBEsol single point of a clean slab, with the search for lower states, in the DFT code (80 atoms): 305 s on 16 vCPUs (AMD EPYC).", "PBEsol states of a free atom in the DFT code (1 atoms): 28 s on 8 vCPUs (AMD EPYC).", "PBEsol points that settle a minimum, and its search for lower states, in the DFT code, 3 runs (81 atoms): 27 to 30 s each on one H100.", "PBEsol points that settle a saddle, and its search for lower states, in the DFT code, 4 runs (81 atoms): 34 to 72 s each on one H100.", "RPBE relaxation of a bulk metal in the DFT code (1 atoms): 9 s on 8 vCPUs (AMD EPYC).", "RPBE relaxation of a clean slab, 2 runs (80 atoms): 39 to 423 s each on 16 vCPUs (AMD EPYC).", "RPBE single point of a clean slab, with the search for lower states, in the DFT code (80 atoms): 300 s on 16 vCPUs (AMD EPYC).", "RPBE states of a free atom in the DFT code (1 atoms): 17 s on 8 vCPUs (AMD EPYC).", "RPBE points that settle a minimum, and its search for lower states, in the DFT code, 3 runs (81 atoms): 33 to 35 s each on one H100.", "RPBE points that settle a saddle, and its search for lower states, in the DFT code, 4 runs (81 atoms): 33 to 66 s each on one H100."]}